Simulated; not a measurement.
{"formula": "InGa7O12", "space_group": "P-1", "property": "point defect", "of": {"defect": "Sn on In's site"}, "method": {"name": "HSE06 supercell at one k-point, with the atoms held where r²SCAN left them after a search in PBEsol, and corrected for its size", "program": "VASP 6.6.1, with our DFT code for the band gap and the permittivities, and pydefect 0.10.1 for the correction", "known_error": "Twenty donors' levels were 0.13 eV from measured ones on average, but the eight deeper than 0.1 eV were 0.3 off and the worst 1.2."}, "notes": ["Charges from +1 to −1 were calculated, in a supercell of 120 atoms whose images lie 9.9 Å apart. There, at one mean-value k-point, away from Γ, VASP relaxed eight defect structures with PBEsol, and then, with r²SCAN, the best at each charge that the defect held. A relaxation stops, often at its first step in the second functional, once it is predicted to gain under 4 meV more in the first or 8 meV in the second, and that gain is counted. One that runs out of steps may have up to 50 meV left. The size correction (after Kumagai and Oba) uses a static permittivity of 9.9 to 12.3 by axis.", "Only the nearest neighbours are listed, so longer bonds may be left out.", "The remaining notes are on the crystal's structure and ground state.", "The gap in r²SCAN is typically 20 to 30% too narrow, by our tests."], "caution": "Some of these results are doubtful; see the notes after them.", "values": {"host_band_gap_eV": 3.94, "stable_charges": [1, 0], "transition_levels": [{"charges": "+1/0", "above_valence_band_eV": 3.91, "below_conduction_band_eV": 0.03, "kind": "shallow donor"}]}, "structure": {"cell": {"a": 7.648, "b": 7.747, "c": 8.508, "alpha": 72.23, "beta": 75.52, "gamma": 67.08}, "sites": [["In", "2i", 0.0227, 0.2895, 0.2882], ["Ga", "2i", 0.0923, 0.0959, 0.7071], ["Ga", "2i", 0.1645, 0.6662, 0.0469], ["Ga", "2i", 0.2274, 0.4593, 0.4589], ["Ga", "2i", 0.2801, 0.0402, 0.0355], ["Ga", "2i", 0.3498, 0.8414, 0.4509], ["Ga", "2i", 0.4175, 0.4071, 0.7948], ["Ga", "2i", 0.4774, 0.2107, 0.2099], ["O", "2i", 0.0352, 0.3173, 0.536], ["O", "2i", 0.0561, 0.2724, 0.0384], ["O", "2i", 0.1259, 0.8711, 0.1334], ["O", "2i", 0.1369, 0.8988, 0.6093], ["O", "2i", 0.2163, 0.4606, 0.6877], ["O", "2i", 0.2259, 0.4456, 0.2201], ["O", "2i", 0.3023, 0.0197, 0.8104], ["O", "2i", 0.3021, 0.0537, 0.2687], ["O", "2i", 0.3708, 0.6182, 0.8786], ["O", "2i", 0.3724, 0.6361, 0.3702], ["O", "2i", 0.4452, 0.2248, 0.4411], ["O", "2i", 0.4649, 0.1912, 0.973]], "relaxed_in": "r²SCAN", "starting_structure": "an ordered model of a disordered alloy, made by putting other elements into a structure from the Materials Project or the Crystallography Open Database and relaxing it with the learned potential PET-OMat"}, "ground_state": {"method": "r²SCAN", "program": "our DFT code", "energy_above_hull_meV_per_atom": 7, "magnetic_order": "none"}, "notes_on_the_results": {"notes": ["VASP then ran HSE06 on two of the defect's structures and on the perfect cell, with the atoms held. Those are the states that were stable in r²SCAN or might become so, and the hybrid hasn't tested any other charge. The valence-band top is the perfect cell's highest level, moved by r²SCAN's step from its k-point to the true top, and the gap of 3.9 eV is HSE06's by our DFT code.", "As the Fermi level rises through the gap, the defect's charge goes from +1 to 0. (+1/0) is shallow: no deeper state of its electron was found, and a hydrogen-like model with a calculated band mass of 0.26 free-electron masses binds it by roughly 0.03 eV. No negative state was found to be stable in the gap.", "Counting from the valence-band top, the study from r²SCAN's energies, in the same gap, has (+1/0) shallow, about 0.03 eV from the conduction-band bottom by a hydrogen-like model.", "At a charge of +1, it has 6 O at 2.04 to 2.12 Å, where In had 6 O at 2.10 to 2.21 Å.", "In HSE06 some of the charge is in a band at a charge of 0, so that state is left out.", "At a charge of −1 the extra electrons spread widely from each of the search's usual starting structures that settled in PBEsol, whose conduction band lies too low. So four distorted starting structures were relaxed again at a k-point where that band lies 1.12 eV higher. None gave a settled structure with those electrons localised in the gap. A DX centre isn't ruled out.", "These further numbers aren't settled. A state at a charge of 0 isn't counted, since some of the charge is in a band. If it is counted, then by HSE06's own states, at +1 and 0, (+1/0) lies 0.34 eV inside the conduction band. The energy of so spread an electron depends on the cell. At its one k-point, the perfect crystal's lowest empty level lies 0.67 eV above the conduction-band bottom, and the electron gains up to 0.10 eV by exchange with itself.", "A shallow level's depth isn't the hybrid's own, since the model takes its mass and permittivity from the study in r²SCAN. HSE06 often makes so wide a gap too narrow, by a few tenths of an eV or, in the widest, by over 2 eV, so levels may lie further from one edge or both than is given, and one just inside the true gap may be missed."]}, "run_times": {"this_property": ["Our DFT code, r²SCAN single point (40 atoms, 3×3×3 k-mesh): 18 s on 4 vCPUs (Intel Xeon 6975P-C).", "Our DFT code, HSE06 single point (40 atoms, 3×3×3 k-mesh): 2.3 min on 32 vCPUs (AMD EPYC).", "Our DFT code, r²SCAN single point with band energies (40 atoms, 48 k-points, bands at 4 k-points): 41 s on 4 vCPUs (Intel Xeon 6975P-C).", "Our DFT code, r²SCAN DFPT Γ-point phonons, permittivity and Born charges with their ground state (40 atoms, 48 k-points, further k-points of its own for the field's response): 7.9 min on 16 vCPUs (AMD EPYC).", "pydefect, finite-size charge corrections, 11 runs: 2 to 4 s each on 4 vCPUs, summing to 28 s.", "Its runs, timed or not, include those on the perfect crystal, and the semilocal search for the defect's structures."]}}